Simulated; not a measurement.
{"fragment": "cyclo[C(C(CH3)2)CHCHC(CH3)CHCH]", "formula": "C10H13", "face": "Ru(0001)", "about": "Part of a network of reactions for the thermal atomic layer deposition of Ru on itself. The slab was cut from the crystal at rev-vdW-DF2's lattice (a = 2.711, c = 4.276 Å), and is 6.4 Å thick, with its lowest 50% of atoms held. In rev-vdW-DF2's tests of this slab with Cl, CO and an adatom, a finer k-mesh than the energies' moved an energy of adsorption by up to 0.01 eV (0.5%), a wider cell (where the site was the same) by 0.01 eV (0.6%), and more held layers by 0.07 eV (3.3%), where the percentages are of those energies' mean size.", "method": "Plane-wave PAW DFT. rev-vdW-DF2 made the structures and vibrations, from starts that learned potentials proposed, and r²SCAN+rVV10, optB88-vdW and RPBE are single points on those structures. optB88-vdW is close kin to rev-vdW-DF2, so their agreement shows little, and RPBE has no dispersion, so it binds large fragments too weakly. A star marks what is adsorbed. Each fragment is alone in its cell on a clean face, where a film that grows is crowded and rough. Energies are electronic, with no zero-point energy unless they say so. The slab is Ru100, with its lowest 50 atoms held, in a cell of 1.59 nm² by 22.5 Å, with a dipole correction. Its k-mesh is 2×2 shifted for structures and 3×3 shifted for energies, which are extrapolated from a Gaussian smearing of 0.2 eV. Each energy had a search for lower electronic states. rev-vdW-DF2's also tested for a magnet, and the other methods have spin only where it found one. Free molecules and solids were relaxed in rev-vdW-DF2 too, in cells and meshes of their own, and each method has one cutoff for them and the slab. Atoms count as bonded within 1.22 times the sum of their covalent radii plus 0.1 Å, and hollows of different stacking aren't told apart. Wavenumbers are with the slab held still, so by the reduced mass the stretch of a bond to one of its atoms is too low, by up to about half where that atom is much the lighter.", "search": "The learned potential PET-MAD relaxed 112 starts, which were made by docking it at random sites. It then tried 96 changes to the lowest. Another learned potential relaxed 144 more starts. DFT relaxed 3 of the proposed structures.", "known_errors": ["Against 9 binding energies of H, O and small molecules on Ru, Rh and Ir, derived from measurements, the mean absolute error was 0.33 eV (29% of the mean size) in rev-vdW-DF2, 0.49 (43%) in r²SCAN+rVV10, 0.33 (29%) in optB88-vdW and 0.29 (25%) in RPBE. In rev-vdW-DF2, all of them were too strong. RPBE's error is mostly that of NH₃ and two alkanes, which it binds too weakly or not at all. In rev-vdW-DF2, 7 differences between them of over 0.2 eV (0.61 on average) were 25% off, and 100% had the right sign. So rev-vdW-DF2 missed our pass mark (0.2 eV and 25%, with differences under 50% off and 85% right in sign). Trends between faces are barely tested. No measured case had a halogen, a precursor or a large ligand, or was on Mo or a compound.", "A random 75 early fragments were searched again, about three times as hard and from another seed. In rev-vdW-DF2 that found a state over 0.1 eV lower (3% of a mean formation energy) in 6 of them, by at most 0.8 eV. The larger ones among them had had about 50 to 65 starts on PET-MAD, where later ones have 112."], "first_starts_that_became_something_else_on_PET-MAD": {"cyclo[C(C(CH3)2)CHCC(CH3)CHCH]* + H*": 5, "cyclo[C(C(CH3)2)CCHC(CH3)CHCH]* + H*": 5, "[CH3][C]([CH3])[C]1[CH][CH][C]2([CH3])[CH][CH]12*": 1}, "formation_energy_eV": {"reaction": "10 CH4(g) → cyclo[C(C(CH3)2)CHCHC(CH3)CHCH]* + 13.5 H2(g)", "rev-vdW-DF2": 5.83, "r²SCAN+rVV10": 6.6, "optB88-vdW": 5.99, "RPBE": 9.96, "range": "4.13 eV, 58% of their mean size (0.77 eV without RPBE)", "signs": "agree"}, "in_rev-vdW-DF2": {"bonded": "C to 1 Ru (×6)", "bonds_to_the_slab_Å": {"C5–Ru(s)": [2.16], "C6–Ru(s)": [2.53], "C8–Ru(s)": [2.14], "C11–Ru(s)": [2.22], "C20–Ru(s)": [2.14], "C22–Ru(s)": [2.54]}, "own_bonds_Å": {"C1–C5": 1.51, "C5–C6": 1.45, "C6–C8": 1.44, "C8–C10": 1.46, "C10–C11": 1.46, "C11–C12": 1.52, "C11–C16": 1.52, "C10–C20": 1.46, "C5–C22": 1.45, "C20–C22": 1.45}, "bader_charge_e": -0.46, "bader_charges_e": {"C1": 0.03, "C5": -0.07, "C6": -0.12, "C8": -0.12, "C10": -0.07, "C11": -0.09, "C12": 0.02, "C16": 0.02, "C20": -0.12, "C22": -0.12}, "work_function_eV": {"clean": 5.29, "with_it": 4.37}, "d_band_centre_of_the_bonded_atoms_when_clean_eV": -1.46, "largest_move_of_a_slab_atom_Å": 0.08, "wavenumbers_cm-1": "63 78 80 173 191 192 200 241 247 266 269 304 343 349 370 436 440 485 500 541 567 640 656 743 761 781 852 860 866 913 933 954 964 1001 1025 1037 1048 1117 1138 1140 1232 1264 1277 1318 1339 1351 1355 1366 1385 1392 1403 1410 1413 1424 1428 1433 2842 2846 2887 2891 2895 2948 2956 2959 2960 2962 2962 3075 3076", "poses_and_their_eV_above_it_on_the_structures_mesh": [["C to 1 Ru (×6)", 0.0], ["C to 1 Ru (×6)", 0.18], ["C to 1 Ru (×6)", 0.61]], "structure_Å": "C1 0.00 0.00 2.97; H2 -0.08 -1.07 2.72; H3 -0.97 0.47 2.74; H4 0.18 0.09 4.05; C5 1.12 0.66 2.19; C6 2.40 -0.01 2.09; H7 2.42 -1.08 2.38; C8 3.66 0.69 2.15; H9 4.50 0.15 2.57; C10 3.69 2.15 2.14; C11 4.95 2.88 2.28; C12 6.12 2.12 2.89; H13 5.95 1.93 3.97; H14 7.04 2.71 2.79; H15 6.31 1.14 2.41; C16 4.86 4.28 2.88; H17 5.83 4.79 2.79; H18 4.61 4.23 3.96; H19 4.11 4.93 2.40; C20 2.40 2.84 2.15; H21 2.35 3.85 2.57; C22 1.17 2.10 2.10; H23 0.25 2.64 2.39; Ru(s) 0.95 0.57 0.04; Ru(s) 3.72 0.55 0.01; Ru(s) 5.07 2.95 0.07; Ru(s) 2.32 2.98 0.01"}, "run_times": ["a search for a fragment's poses with the learned potential PET-MAD (123 atoms): 789 s on 16 vCPUs (AMD EPYC).", "relaxations with a learned potential, and not DFT (123 atoms): 27 s on one shared H100.", "rev-vdW-DF2 relaxation of a slab, 4 runs (100 to 123 atoms): 82 to 500 s each on 16 vCPUs (AMD EPYC).", "rev-vdW-DF2 single point on a slab, with a search for lower electronic states, 3 runs (100 to 123 atoms): 38 to 844 s each on 16 vCPUs (AMD EPYC).", "r²SCAN+rVV10 single point on a slab, with a search for lower electronic states, 2 runs (100 to 123 atoms): 295 to 445 s each on 16 vCPUs (AMD EPYC).", "optB88-vdW single point on a slab, with a search for lower electronic states, 2 runs (100 to 123 atoms): 97 to 146 s each on 16 vCPUs (AMD EPYC).", "RPBE single point on a slab, with a search for lower electronic states, 2 runs (100 to 123 atoms): 71 to 118 s each on 16 vCPUs (AMD EPYC).", "rev-vdW-DF2 force constants of an adsorbate by finite differences in the DFT code, 4 runs (123 atoms): 1,262 to 1,896 s each on 16 vCPUs (AMD EPYC)."]}